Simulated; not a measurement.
{"formula": "NiPd2Ge4", "space_group": "R-3m", "property": "optical response and colour of a metal", "method": {"name": "r²SCAN", "program": "dft", "known_error": "In our tests on 21 metals, its reflectance near 633 nm missed the measured one by 4 percentage points in the median, but by 19 to 28 in copper, TiN and AuAl₂, and in an earlier test by 38 in VN."}, "notes": ["The spectrum is that of independent particles, without local fields or spin–orbit coupling. The free electrons' damping isn't calculated, but taken as 0.1 eV. The transitions between bands are smeared by 0.1 eV, and their lifetimes, which would smooth peaks and dips, are left out.", "A reflectance is a flat surface's at normal incidence, and the colour is that of its mirror reflection in daylight. They and ε are means over polarisations. The film is free-standing and has that mean ε, and the sunlight is AM1.5G. The sphere is far smaller than the wavelength, and a value for a range is a mean over photon energy.", "The lowest plasmon is taken as the first energy at which ε₁ rises through zero with an ε₂ under 2, or under 5 if that zero is sharp. The strongest peak of energy loss can lie far higher. Over 8 eV ε₁ often grazes zero, so the plasmon can be many eV wide, and another zero could have counted. Its energy hasn't been tested against measurement."], "structure": {"cell": {"a": 3.856, "c": 26.74}, "sites": [["Ni", "3a", 0, 0, 0], ["Pd", "6c", 0, 0, 0.095], ["Ge", "6c", 0, 0, 0.1948], ["Ge", "6c", 0, 0, 0.3714]], "relaxed_in": "r²SCAN", "starting_structure": "a calculated one from the Alexandria database"}, "values": {"unscreened_plasma_energy_of_free_electrons_eV": 6.23, "least_unscreened_plasma_energy_over_polarisations_eV": 4.35, "polarisation_of_plasmon_and_onset": "across c", "lowest_plasmon_eV": 16.72, "interband_onset_eV": null, "reflectance_percent": {"450 nm": 58, "550 nm": 57, "633 nm": 59, "650 nm": 59}, "permittivity_at_633_nm": {"ε1": -5.5, "ε2": 20}, "interband_ε2": {"0.5 eV": 46, "0.75 eV": 53, "1 eV": 41, "1.25 eV": 25, "1.5 eV": 22, "2 eV": 19, "3 eV": 14, "5 eV": 8.7}, "plasmonic_quality_−ε1/ε2_at_633_nm": 0.27, "colour_CIELAB": {"L*": 80, "a*": 1, "b*": -1, "C*": 1}, "sunlight_absorbed_by_an_opaque_piece_percent": 34, "daylight_through_a_10_nm_film_percent": 22, "width_of_hyperbolic_range_eV": 0.0, "absorption_of_a_small_sphere_in_water_um2_per_um3": {"400 to 700 nm": 14, "700 to 1350 nm": 4.6}, "mean_interband_ε2_from_800_to_2500_nm": 37}, "ground_state": {"method": "r²SCAN", "program": "dft", "energy_above_hull_meV_per_atom": 119, "magnetic_order": "none"}, "notes_on_the_results": {"notes": ["The free electrons' plasma energy is 6.23 eV (7.0 across c and 4.4 along c). The plasmon is given for light polarised across c, where the crystal conducts best. With the transitions between bands, the lowest plasmon lies at 16.72 eV, where that polarisation's ε₁ rises through zero and ε₂, with the free electrons' part, is 0.72.", "For light polarised across c, the ε₂ of the transitions between bands is already over 1 at 0.3 eV, the lowest energy that is looked at, so no onset is given. A clear window, in which it stays under 1 just above the plasmon, is looked for only where the plasmon lies under 5 eV.", "At 633 nm, by axis, ε is −7.6 + 22i across c and −1.3 + 17i along c. Depending on the polarisation, it reflects 62% across c and 52% along c, a contrast of 10 points.", "The absorption of a small sphere of it in water has no strong, clear peak between 0.5 and 5 eV, but rises to 61 μm² per μm³ by 5 eV. The sphere's plasmon needs ε₁ near −3.5 and a small ε₂.", "From 2.06 eV to 3.44 eV, ε₁ is negative for one polarisation and positive for another. But to count as hyperbolic it has to be larger in size than ε₂ in both, and no such range is 0.05 eV wide. Within that stretch it comes nearest at 2.68 eV, where ε is −9.8 + 15i across c and 4.8 + 16i along c."]}, "run_times": {"this_property": ["r²SCAN single point with independent-particle optics (7 atoms, 675 k-points, 107 bands, k·p interpolation between the k-points): 1.8 min on 4 vCPUs (Intel Xeon)."]}}